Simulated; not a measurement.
{"formula": "ZnGaAlTe2Se2", "space_group": "P1", "property": "piezoelectric response", "method": {"name": "r²SCAN+rVV10, from the Berry phases and stresses of strained cells, the Born charges and the vibrations at Γ, at 0 K, with the response to a field in r²SCAN", "program": "dft", "known_error": "In our tests of r²SCAN on three crystals like wurtzite, d₃₃ was 2 to 20% from the measured one, and a soft crystal's coefficients, or those whose electrons' and atoms' parts largely cancel, can be much further off."}, "notes": ["The coefficients are the independent ones of one domain, in Voigt's notation, with x along a and y in the plane of a and b. e is for a held strain, and d for a free crystal. Both change sign in the inverted crystal.", "The values leave out spin–orbit coupling.", "The remaining notes are on the crystal's structure and ground state.", "The gap in r²SCAN+rVV10 is typically 20 to 30% too narrow, by our tests.", "With spin–orbit coupling a gap in r²SCAN+rVV10 is usually too narrow, so it needn't be nearer the real one than the gap without."], "caution": "Some of these results are doubtful; see the notes after them.", "structure": {"cell": {"a": 5.723, "b": 5.797, "c": 6.937, "alpha": 113.61, "beta": 113.95, "gamma": 90.07}, "sites": [["Zn", "1a", 0, 0, 0], ["Ga", "1a", 0.2709, 0.7668, 0.4972], ["Al", "1a", 0.4984, 0.5383, 0.9952], ["Te", "1a", 0.1018, 0.1502, 0.7266], ["Te", "1a", 0.8674, 0.3909, 0.2687], ["Se", "1a", 0.3927, 0.8989, 0.2526], ["Se", "1a", 0.6297, 0.6305, 0.741]], "relaxed_in": "r²SCAN+rVV10", "starting_structure": "a calculated one from the Open Quantum Materials Database"}, "values": {"largest_longitudinal_e_C_per_m2": 0.12, "largest_longitudinal_d_pC_per_N": 1.7, "largest_shear_d_pC_per_N": 2.8, "size_of_hydrostatic_d_pC_per_N": 0.6, "largest_longitudinal_g_mV_m_per_N": 19.6, "largest_thickness_coupling_k2_percent": 0.2, "largest_shear_thickness_coupling_k2_percent": 0.3, "largest_clamped_film_e31f_C_per_m2": 0.08, "largest_harvesting_figure_GPa": 0.07, "e_C_per_m2": {"e11": 0.05, "e12": 0.02, "e13": 0.01, "e14": -0.05, "e15": 0.02, "e16": -0.01, "e21": 0.01, "e22": 0.02, "e23": 0.03, "e24": -0.02, "e25": -0.06, "e26": 0.02, "e31": 0.01, "e32": -0.01, "e33": 0.0, "e34": 0.01, "e35": 0.02, "e36": -0.07}, "d_pC_per_N": {"d11": 1.2, "d12": -0.3, "d13": -0.5, "d14": -1.5, "d15": 0.7, "d16": -0.2, "d21": -0.1, "d22": 0.2, "d23": 0.2, "d24": -0.6, "d25": -1.7, "d26": 0.6, "d31": 0.2, "d32": -0.3, "d33": 0.1, "d34": 0.3, "d35": 0.6, "d36": -2.3}}, "ground_state": {"method": "r²SCAN+rVV10", "program": "dft", "energy_above_hull_meV_per_atom": 45, "magnetic_order": "none"}, "notes_on_the_results": {"notes": ["Elastic constants, with the atoms free and no field: C₁₁ = 59.2, C₁₂ = 29.0, C₁₃ = 33.5, C₂₂ = 60.9, C₂₃ = 32.4, C₃₃ = 65.5, C₄₄ = 35.8, C₅₅ = 35.3 and C₆₆ = 33.0 GPa, among others.", "The longitudinal e is largest in size along (x, y, z) = (−0.51, −0.65, 0.56), at −0.12 C/m². Of that, +0.57 comes from the electrons with the atoms held, and −0.69 from the atoms' shifts.", "A plate's most nearly longitudinal thickness vibration has a coupling k² of up to 0.2%, with the plate's normal along (x, y, z) = (−0.54, −0.67, 0.51). Along it, the static permittivity with the cell held is 9.8, and the stiffness against stretching is 93 GPa. A shear thickness vibration's k² is up to 0.3%, with the normal along (x, y, z) = (0.17, −0.70, 0.69). Its motion is along (x, y, z) = (0.98, 0.13, −0.12), with an e of 0.09 C/m² in size and a stiffness at zero field of 32.7 GPa. The static permittivity along that normal is 10.1.", "In a film that its substrate holds in the plane, the transverse coefficient e₃₁,f, which is the charge on its faces for a stretch in the plane, is up to 0.08 C/m² in size, with the film's normal along (x, y, z) = (0.05, 0.00, 1.00). With that normal, e₃₁,f is −0.08 C/m² for a stretch along (x, y, z) = (0.65, 0.76, −0.03), against +0.07 for one across that. Of the −0.08, +0.52 comes from the electrons with the atoms held, and −0.60 from the atoms' shifts, to which the vibration at 200 cm⁻¹ (55% Ga, 28% Te and 12% Se, by kinetic energy) gives −0.35. The harvesting figure e₃₁,f²/ε is up to 0.07 GPa, with the normal along (x, y, z) = (0.05, 0.00, 1.00), where the film's relative permittivity is 10.4.", "In size, the largest longitudinal d is 1.7 pC/N, along (x, y, z) = (0.84, −0.35, 0.42). The largest voltage coefficient g of a plate with electrodes on its faces, which is d over the free crystal's permittivity, both along its normal, is 19.6 mV m/N, along (x, y, z) = (0.85, −0.35, 0.40). The largest shear coefficient of any cut is 2.8 pC/N in size, with the field along (x, y, z) = (0.20, −0.69, 0.69), and the shear in a plane that contains the field. The hydrostatic coefficient, which is the polarisation that an equal pressure on all sides gives, is 0.6 pC/N in size.", "The electrons' and the atoms' parts largely cancel, so e and the figures that follow from it are rough.", "A run warned that its k-mesh is coarse for the Berry phase, since the states at two neighbouring points overlap by only 0.79. So e and the figures that follow from it may be off, by an amount that we haven't tested."]}, "run_times": {"this_property": ["r²SCAN+rVV10 finite-difference Γ-point phonons with their ground state (7 atoms, 96 k-points): 3.1 min on 16 vCPUs (Intel Xeon).", "r²SCAN DFPT permittivity and Born charges with their ground state (7 atoms, 96 k-points, further k-points of its own for the field's response): 99 s on 16 vCPUs (Intel Xeon).", "r²SCAN+rVV10 single point with Berry-phase polarisation, 13 runs (7 atoms, 100 k-points): 15 to 48 s each on 4 vCPUs, summing to 5.7 min.", "Together these used 99 vCPU-minutes."]}}